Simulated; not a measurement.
{"formula": "TlAg2NiF8", "space_group": "P2/m", "property": "relaxed structure and formation energy", "method": {"name": "r²SCAN+U (U = 2.4 eV on Ni)", "program": "our DFT code", "known_error": "On oxides and halides with a U in our tests, it missed measured formation enthalpies by 0.03 eV per atom and volumes by 1% on average. Its competing phases and elements may have used any of our builds. Put on one zero, their energies agreed within 0.13 meV per atom in nine of ten, but about one magnetic run in fifty ended in another state."}, "notes": ["DFT took every step of the relaxation. No distortion of lower symmetry was looked for, except any that an order of spins or orbitals brings, so the crystal may be unstable against one.", "The values with spin–orbit coupling rest on a further run, with no atom moved and the spins started along c. All the others leave it out. In our tests on six compounds, our DFT code and VASP differed by 0.01 eV per atom on average in the coupling's effect on the formation energy.", "The hull is built from a list of measured and predicted phases of these elements, in the same method. Most of those were relaxed by a learned potential and then loosely by DFT, which in a few left the potential's cell as it was.", "The energies of the metals with a U, and of O₂, F₂ and Cl₂, each have a shift that is fitted to measured formation enthalpies.", "In our tests on fluorides of Cr and Co, the method favoured the metal's higher valence by about 0.2 eV per metal atom, which bears on the energy above the hull.", "A label such as F1 counts that element's sites, in the structure's order.", "The formation energy is relative to hcp Tl, fcc Ag, Ni's fitted energy and F₂'s fitted energy.", "Our list of phases has no other structure of this formula, so none was compared.", "Its gap is called direct or indirect in the zone of the magnetic cell, which is twice as large as the crystal's primitive cell and folds its bands.", "r²SCAN+U can choose the wrong magnetic order, or give one to a crystal that really has none."], "caution": "Some of these results are doubtful; see the notes after them.", "structure": {"cell": {"a": 5.167, "b": 6.637, "c": 5.178, "beta": 93.76}, "sites": [["Tl", "1a", 0, 0, 0], ["Ag", "2l", 0.5, 0.268, 0.5], ["Ni", "1b", 0, 0.5, 0], ["F", "2m", 0.3359, 0, 0.2839], ["F", "2n", 0.3041, 0.5, 0.2486], ["F", "4o", 0.1496, 0.2645, 0.8057]], "relaxed_in": "r²SCAN+U (U = 2.4 eV on Ni)", "before_relaxation": {"source": "a calculated one from the Alexandria database", "space_group": "P2/m", "cell": {"a": 5.049, "b": 6.784, "c": 5.474, "beta": 94.4}, "sites": [["Tl", "1a", 0, 0, 0], ["Ag", "2l", 0.5, 0.2644, 0.5], ["Ni", "1b", 0, 0.5, 0], ["F", "2m", 0.3217, 0, 0.3027], ["F", "2n", 0.2916, 0.5, 0.2721], ["F", "4o", 0.1714, 0.2635, 0.8304]]}}, "values": {"formation_energy_eV_per_atom": -1.75, "energy_above_hull_meV_per_atom": 43, "band_gap_eV": 0.14, "gap_is_direct": false, "least_direct_gap_eV": 0.17, "density_g_per_cm3": 5.91, "volume_Å3_per_atom": 14.77, "magnetic_order": "antiferromagnetic", "kind_of_order_is_decided_in_this_method": false, "net_moment_μB_per_formula_unit": 0.0, "formation_energy_with_spin_orbit_eV_per_atom": -1.74, "band_gap_with_spin_orbit_eV": 0.14, "dimensions_of_bonding": 3, "is_polar": false, "nearest_neighbours_Å": {"Ni–F": 1.96, "Tl–F": 2.19, "Ag–F": 2.22}, "neighbours": {"Tl": "6 F (4 at 2.19 and 2 at 2.20 Å) [TlF₆ octahedron, angles 73 to 107°]", "Ag": "6 F (2 at 2.22, 2 at 2.24 and 2 at 2.48 Å) [AgF₆ octahedron, uneven bonds, angles 75 to 97°]", "Ni": "6 F (2 at 1.96 and 4 at 2.04 Å) [NiF₆ octahedron, angles 80 to 100°]", "F1": "1 Tl at 2.20 Å and 2 Ag at 2.24 Å", "F2": "1 Ni at 1.96 Å and 2 Ag at 2.22 Å", "F3": "1 Ni at 2.04 Å, 1 Tl at 2.19 Å (Ni–F–Tl 103°) and 1 Ag at 2.48 Å"}, "shortest_distances_of_other_pairs_Å": {"Ag–Ag": 3.08, "Tl–Ni": 3.32, "Ag–Ni": 3.86, "Tl–Ag": 3.96}, "lowest_mixture_of_other_formulas": [{"formula": "TlAg2F5", "space_group": "Pnma", "share_of_atoms": 0.333, "formation_energy_eV_per_atom": -1.63, "structure_is_from": "Alexandria"}, {"formula": "AgF2", "space_group": "Pbca", "share_of_atoms": 0.25, "formation_energy_eV_per_atom": -1.342, "structure_is_from": "the Materials Project"}, {"formula": "NiF2", "space_group": "P4_2/mnm", "share_of_atoms": 0.25, "formation_energy_eV_per_atom": -2.309, "structure_is_from": "the Materials Project"}, {"formula": "TlF3", "space_group": "Pnma", "share_of_atoms": 0.167, "formation_energy_eV_per_atom": -2.022, "structure_is_from": "the Materials Project"}], "energy_above_that_mixture_meV_per_atom": 43}, "notes_on_the_results": {"notes": ["Through its 6 F, Tl shares edges with 2 Ni, and corners with 8 Ag. Through its 6 F, Ag shares edges with 2 Ag, and corners with 4 Tl and 4 Ni. Through its 6 F, Ni shares edges with 2 Tl, and corners with 8 Ag.", "The magnetic order is undecided, since the lowest states are too close to rank with confidence.", "Occupations of the d shells' natural orbitals, out of 1 for each spin, with U = 2.4 eV on Ni: Ni, majority 1.00 × 4, 0.98 and minority 1.00 × 2, 0.99, 0.11, 0.10.", "The electrons with a U may settle in several states, and this is the lowest that a search found in this cell.", "Spin–orbit coupling changes the gap by at most a third, and on average narrows the direct gaps by under a third of the least one, so the bands are taken not to be inverted by it.", "The crystal has moments on Ag, which has no U, and in our tests on such compounds so narrow a gap in r²SCAN+U was typically a seventh of HSE06's."]}, "run_times": {"relaxation_and_ground_state": ["The learned potential PET-OMat, first guess at the structure, which DFT may not use (12 atoms): 10 s on 4 vCPUs (AMD EPYC).", "Our DFT code, r²SCAN+U single point, 20 runs: from 15 s (12 atoms, 72 k-points, light settings) to 42 s (24 atoms, 3×3×3 k-mesh, spin-polarised, light settings) on 4 vCPUs (Intel Xeon), summing to 9.4 min.", "Our DFT code, r²SCAN+U single point, 17 runs (spin-polarised): from 13 s (24 atoms, 32 k-points, light settings) to 37 s (12 atoms, 256 k-points) on 16 vCPUs, summing to 5.9 min.", "Our DFT code, r²SCAN+U search for the lowest filling of the orbitals, 4 runs (spin-polarised, light settings): from 26 s (24 atoms, 8 k-points) to 51 s (12 atoms, 16 k-points) on 4 vCPUs (Intel Xeon), summing to 2.6 min.", "Our DFT code, r²SCAN+U relaxation, 13 runs (spin-polarised): from 15 s (12 atoms, 60 k-points, 5 steps) to 62 s (24 atoms, 108 k-points, 2 steps) on 16 vCPUs, summing to 8.2 min.", "Our DFT code, r²SCAN+U single point with band energies, 3 runs (24 atoms, spin-polarised): from 17 s (36 k-points, bands at 11 k-points) to 53 s (108 k-points, bands at 127 k-points) on 16 vCPUs (Intel Xeon), summing to 1.8 min.", "Our DFT code, r²SCAN+U+SOC single point with band energies, 2 runs (24 atoms, 36 k-points): 66 s (bands at 11 k-points) and 1.7 min (with a search for the band edges over many further k-points) on 16 vCPUs (Intel Xeon).", "Together these used 5.8 vCPU-hours."]}}